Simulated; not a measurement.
{"material": "amorphous Ta₇₂Si₂₈ oxide", "nominal_atomic_percent": {"O": 70.24, "Si": 8.33, "Ta": 21.43}, "how_its_cells_were_made": "The learned potential PET-MAD-S 1.6 cooled 6 melts of about 102 atoms (starting temperature 4300 to 4500 K) at 95 to 99 K/ps, with its pressure corrected to DFT's, to 45% of their starting temperature, and then to 300 K in a few ps. VASP, in r²SCAN+rVV10 without spin, then relaxed each glass's atoms and volume at 0 K. Springs kept the hot anions from pairing. So fast a quench leaves more disorder than a real glass has, and the composition may really crystallise or unmix.", "cell": "Number 2 of 6. One cell's values scatter about the glass's.", "atoms_in_the_cell": {"O": 73, "Si": 9, "Ta": 22}, "structure": {"method": "A learned potential's quench, last relaxed in r²SCAN+rVV10 by our DFT code.", "cubic_cell_side_angstrom": 11.403, "positions_angstrom": {"O": [[1.1, 4.13, 1.8], [4.66, 8.84, 8.44], [6.22, 10.67, 7.37], [4.3, 3.3, 8.79], [3.68, 8.57, 1.29], [7.87, 8.63, 6.19], [0.85, 10.92, 10.24], [5.25, 4.64, 2.35], [1.51, 5.8, 4.82], [8.21, 10.25, 3.98], [10.34, 8.0, 10.77], [2.03, 7.93, 3.41], [4.09, 6.17, 5.89], [7.19, 7.76, 1.47], [5.15, 0.49, 1.39], [2.86, 4.01, 3.6], [0.37, 6.52, 8.53], [6.73, 7.17, 8.61], [0.52, 1.4, 0.98], [2.37, 1.43, 10.38], [9.72, 7.86, 8.11], [5.52, 10.03, 5.16], [1.95, 1.25, 3.27], [6.0, 10.14, 11.14], [7.87, 4.51, 2.68], [3.2, 9.11, 6.04], [0.49, 9.88, 7.89], [6.95, 1.02, 5.18], [10.51, 8.55, 5.63], [2.47, 11.17, 1.03], [6.81, 2.19, 7.33], [7.34, 1.2, 9.85], [2.5, 4.63, 7.37], [10.07, 6.86, 1.64], [0.57, 3.62, 5.6], [1.93, 4.02, 10.79], [6.3, 4.61, 8.02], [3.66, 10.5, 3.46], [4.65, 4.31, 0.03], [0.64, 1.14, 8.12], [10.55, 6.11, 6.26], [8.71, 5.5, 9.03], [7.7, 5.53, 0.49], [10.46, 4.84, 3.55], [4.16, 0.68, 6.41], [4.28, 6.26, 8.64], [1.58, 7.29, 6.64], [8.86, 1.43, 2.92], [8.41, 6.92, 3.95], [9.62, 2.21, 7.86], [3.36, 2.53, 1.21], [7.9, 5.97, 6.58], [4.88, 3.56, 5.98], [11.01, 11.31, 3.01], [2.81, 6.18, 1.6], [8.91, 3.02, 5.09], [11.2, 2.48, 3.39], [6.93, 3.81, 10.35], [6.94, 2.35, 1.09], [5.87, 9.54, 2.55], [8.09, 11.25, 1.01], [10.01, 9.42, 1.61], [0.99, 8.12, 1.05], [11.01, 2.47, 10.16], [9.93, 3.41, 1.26], [8.9, 0.01, 6.43], [4.47, 7.92, 4.07], [5.27, 7.52, 10.75], [0.09, 3.9, 8.09], [10.85, 5.27, 10.84], [4.57, 1.75, 3.74], [5.08, 1.69, 10.46], [2.83, 10.88, 8.28]], "Si": [[1.25, 11.12, 8.65], [0.48, 1.2, 2.67], [4.86, 9.46, 3.78], [7.4, 5.8, 8.12], [10.77, 8.19, 0.94], [1.52, 0.48, 11.37], [11.09, 2.41, 8.55], [2.38, 7.74, 1.83], [5.22, 7.49, 9.14]], "Ta": [[9.01, 7.19, 5.68], [3.59, 0.65, 2.39], [9.31, 3.26, 3.13], [6.61, 0.62, 0.13], [9.16, 10.93, 2.56], [3.45, 2.98, 10.55], [4.26, 10.21, 7.16], [3.42, 4.39, 1.89], [8.32, 6.42, 2.07], [0.76, 5.13, 6.78], [0.87, 4.26, 3.83], [5.22, 1.81, 5.45], [7.35, 10.38, 5.86], [6.48, 4.13, 0.88], [6.23, 2.65, 9.16], [4.33, 4.91, 7.29], [8.45, 1.84, 6.45], [2.88, 7.41, 5.08], [5.57, 8.72, 0.82], [11.39, 8.22, 7.23], [10.21, 6.56, 9.56], [0.04, 3.68, 0.19]]}}, "density": {"method": "The volume that VASP's r²SCAN+rVV10 gave after the learned potential's quench.", "known_error": "It was 4% from the measured density (root mean square) in 45 oxide glasses and dense films.", "g_per_cm3": 6.05}, "thermal_conductivity": {"method": "Calculated by the harmonic theory of Allen and Feldman, in r²SCAN+rVV10 without spin, by our plane-wave PAW DFT code. That relaxed the cell's atoms again at its volume, to 0.003 eV/Å, and found its force constants by perturbation theory, at 500 eV and Γ. They were interpolated to 4×4×4 wavevectors, with the long-ranged forces of the Born charges. A mode's diffusivity sums its couplings to the others by the heat flux, and we gave that sum's delta function a Gaussian's standard deviation of 1.2 meV, which is four spacings of the lower half of the modes. The modes have Bose–Einstein statistics, and the structure is frozen at every temperature. Anharmonicity, the long free paths of sound waves, any electrons' heat and a film's interfaces are left out.", "known_error": "It usually reads low, and it failed its check on films. For about 55 bulk oxide glasses at room temperature, it gave a median 0.8 of the measured value, and 0.65 to 1.1 for eight in ten. About a quarter of those were measured as diffusivities, which we multiplied by our own heat capacities. For 19 oxide and nitride films the median was 0.8 too, but that range was 0.5 to 1.6, and it predicted the changes between one laboratory's films no better than assuming none. In–Zn and In–Ga–Zn oxides read 0.45 to 0.75, and no oxide of Hf or Zr could be checked. Other temperatures are nearly unchecked, and the cold values can be much lower still, as Si₃N₄'s was at 100 K.", "at_300_k_w_per_m_k": 0.597, "along_x_y_and_z_at_300_k_w_per_m_k": [0.605, 0.612, 0.573], "by_temperature_w_per_m_k": {"100 K": 0.311, "150 K": 0.416, "200 K": 0.492, "250 K": 0.55, "300 K": 0.597, "400 K": 0.663, "500 K": 0.705, "600 K": 0.732}}, "dielectric_response": {"method": "Perturbation theory in r²SCAN+rVV10 by our DFT code, on a shifted 2×2×2 mesh, with the ions' part from the harmonic modes at Γ. One soft mode can dominate that part in a cell.", "known_error": "These weren't themselves checked against measurements. In 356 oxide cells both constants were a median 2% above those of a method in VASP, whose static constant erred by about 25% against measured oxides. That one was 1.6 to 1.8 times too high for five of nine films with much La or Zr, and only 0.4 to 0.6 of the four highest measured constants, those of Nb₂O₅, SrTa₂O₆, LaLuO₃ and a bismuth borate.", "electronic_dielectric_constant": 3.6, "static_dielectric_constant": 12.4, "mean_born_charges_e": {"O": -2.25, "Si": 3.99, "Ta": 5.84}}, "run_times": ["r²SCAN+rVV10 relaxation, perturbation theory with a field and Allen–Feldman sums in our DFT code (104 atoms): 601 s on 16 vCPUs (AMD EPYC)."]}